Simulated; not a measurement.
{"formula": "CaSn3", "space_group": "Pm-3m", "property": "electron–phonon coupling and superconductivity", "method": {"name": "Harmonic phonons and their coupling to the electrons by linear response in PBEsol, with spin–orbit coupling, and then the isotropic Eliashberg equations, with an assumed μ* of 0.13, the conventional value (arXiv:cond-mat/9604124), which we take at the phonons' root mean square energy", "program": "dft", "known_error": "In our tests on 11 heavy superconductors it gave 0.4 to 3.4 times the measured transition temperatures, and typically 0.8 times."}, "notes": ["The mesh of phonons stands for a supercell 14 Å wide. The electrons' smearing of 0.4 eV, with which the phonons were calculated, can hide a weak charge-density wave. For the sums over the Fermi surface, the phonons and their coupling were interpolated onto a much denser mesh.", "Our own script gets the gap at 0 K, which is Δ and not 2Δ, from the isotropic transition by Mitrović's fit, the coherence length from that gap, and the penetration depth from λ and the plasma energy, as means over directions for a crystal without defects.", "It's in PBEsol since we don't run r²SCAN's linear response with spin–orbit coupling.", "The remaining notes are on the crystal's structure and ground state.", "r²SCAN puts grey tin, the reference for Sn, about 0.1 eV per atom too far below white tin, the metal (against the real difference in Mehl et al., arXiv:2010.07168). So a metal's formation energy can be about 0.1 eV too high for each Sn atom, as our fit to measured intermetallics also finds, with a wide scatter. That changes its energy above the hull only where elemental Sn is a competing phase."], "caution": "Some of these results are doubtful; see the notes after them.", "values": {"electron_phonon_coupling_lambda": 0.43, "lambda_by_the_element_that_moves": {"Ca": 0.06, "Sn": 0.36}, "three_lowest_branches_share_of_lambda_percent": 32, "most_strongly_coupled_share_of_the_zone_that_gives_half_of_lambda_percent": 40, "superconducting_temperature_K": 0.27, "superconducting_temperature_at_other_mu_star_K": {"0.10": 0.59, "0.16": 0.1}, "superconducting_temperature_anisotropic_K": 0.27, "superconducting_temperature_by_mcmillans_formula_K": 0.32, "superconducting_temperature_by_allen_and_dynes_formula_K": 0.32, "superconducting_gap_meV": 0.042, "london_penetration_depth_nm": 50, "coherence_length_nm": 3100, "sommerfeld_coefficient_with_phonon_enhancement_mJ_per_K2_per_mol_of_formula_units": 3.8, "states_of_both_spins_at_fermi_level_per_eV_per_atom": 0.28, "plasma_energy_eV": 4.8, "root_mean_square_fermi_speed_1e6_m_per_s": 0.89, "coupling_weighted_logarithmic_mean_phonon_energy_meV": 9.6, "coupling_weighted_root_mean_square_phonon_energy_meV": 11, "lambda_times_mean_square_phonon_energy_meV2": 55, "phonon_energy_below_which_half_of_lambda_lies_meV": 9.9, "highest_phonon_energy_meV": 23}, "structure": {"cell": {"a": 4.739}, "sites": [["Ca", "1a", 0, 0, 0], ["Sn", "3c", 0, 0.5, 0.5]], "relaxed_in": "r²SCAN", "starting_structure": "a measured one from the Crystallography Open Database"}, "ground_state": {"method": "r²SCAN", "program": "dft", "energy_above_hull_meV_per_atom": 53, "magnetic_order": "none"}, "notes_on_the_results": {"notes": ["A separate calculation in r²SCAN, without spin–orbit coupling, found an imaginary harmonic phonon, of 5.9i meV. So the crystal may distort, or its softest phonons may depend much on the method or the meshes, and these values may be well off.", "The values aren't for the structure given, but for the one to which it relaxes again in PBEsol without spin–orbit coupling, where its volume is 3.1% smaller.", "The anisotropic transition temperature is from equations that let the gap vary over the Fermi surface, and follow the density of states away from the Fermi level. At a quarter of that temperature, the middle 90% of the states at the Fermi level have gaps of 0.033 to 0.046 meV, a spread of 32% of their mean. With a transition under 1 K, that spread is unsure, and isn't among the values.", "With an eighth of the points on the mesh for the Fermi surface, λ comes out within 1%, and the transition within 0.1 K. The full mesh's density of states is within 3% of the converged one. The phonons' own mesh wasn't refined. The phonons were calculated directly at none of the wavevectors that would double the primitive cell, so an instability there could be missed.", "The remaining notes are on the crystal's structure and ground state.", "Learned potentials relaxed some other structures of this formula and put them higher, and DFT didn't calculate them, so one may still be lower."]}, "run_times": {"this_property": ["PBEsol single point (4 atoms, 5×5×5 k-mesh): 3 s on 4 vCPUs (Intel Xeon 6975P-C).", "PBEsol relaxation (4 atoms, 500 k-points, 4 steps): 8 s on 4 vCPUs (Intel Xeon 6975P-C).", "PBEsol relaxation (4 atoms, 2,048 k-points, 4 steps): 4 s on 16 vCPUs (AMD EPYC).", "PBEsol+SOC DFPT electron–phonon coupling with its ground state, Boltzmann resistivity and Eliashberg equations (4 atoms, 9×9×9 k-mesh, 3×3×3 q-mesh, 22×22×22 fine k- and q-mesh): 7.2 min on 60 vCPUs (Intel Xeon).", "Together these used 7.2 vCPU-hours."]}}